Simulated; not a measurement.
{"formula": "HfZrRh", "space_group": "Cmcm", "property": "optical response and colour of a metal", "method": {"name": "r²SCAN", "program": "dft", "known_error": "In our tests on 21 metals, its reflectance near 633 nm missed the measured one by 4 percentage points in the median, but by 19 to 28 in copper, TiN and AuAl₂, and in an earlier test by 38 in VN."}, "notes": ["The spectrum is that of independent particles, without local fields or spin–orbit coupling. The free electrons' damping isn't calculated, but taken as 0.1 eV. The transitions between bands are smeared by 0.1 eV, and their lifetimes, which would smooth peaks and dips, are left out.", "A reflectance is a flat surface's at normal incidence, and the colour is that of its mirror reflection in daylight. They and ε are means over polarisations. The film is free-standing and has that mean ε, and the sunlight is AM1.5G. The sphere is far smaller than the wavelength, and a value for a range is a mean over photon energy.", "The lowest plasmon is taken as the first energy at which ε₁ rises through zero with an ε₂ under 2, or under 5 if that zero is sharp. The strongest peak of energy loss can lie far higher. Over 8 eV ε₁ often grazes zero, so the plasmon can be many eV wide, and another zero could have counted. Its energy hasn't been tested against measurement."], "caution": "The crystal's structure or ground state is in some doubt; see the notes after the results.", "values": {"unscreened_plasma_energy_of_free_electrons_eV": 3.97, "least_unscreened_plasma_energy_over_polarisations_eV": 3.41, "polarisation_of_plasmon_and_onset": "along c", "lowest_plasmon_eV": 13.09, "interband_onset_eV": null, "reflectance_percent": {"450 nm": 53, "550 nm": 59, "633 nm": 56, "650 nm": 56}, "permittivity_at_633_nm": {"ε1": 3.3, "ε2": 27}, "interband_ε2": {"0.5 eV": 78, "0.75 eV": 51, "1 eV": 30, "1.25 eV": 23, "1.5 eV": 25, "2 eV": 27, "3 eV": 17, "5 eV": 9.4}, "colour_CIELAB": {"L*": 80, "a*": -2, "b*": 4, "C*": 5}, "sunlight_absorbed_by_an_opaque_piece_percent": 41, "daylight_through_a_10_nm_film_percent": 18, "width_of_hyperbolic_range_eV": 0.0, "absorption_of_a_small_sphere_in_water_um2_per_um3": {"400 to 700 nm": 13, "700 to 1350 nm": 5.1}, "mean_interband_ε2_from_800_to_2500_nm": 38}, "structure": {"cell": {"a": 4.626, "b": 10.587, "c": 4.633}, "sites": [["Hf", "4c", 0, 0.0963, 0.25], ["Zr", "4c", 0, 0.406, 0.25], ["Rh", "4c", 0, 0.7484, 0.25]], "relaxed_in": "r²SCAN", "starting_structure": "a calculated one from the Alexandria database"}, "ground_state": {"method": "r²SCAN", "program": "dft", "energy_above_hull_meV_per_atom": 15, "magnetic_order": "none"}, "notes_on_the_results": {"notes": ["The free electrons' plasma energy is 3.97 eV (4.0 along a, 3.4 along b and 4.4 along c). The plasmon is given for light polarised along c, where the crystal conducts best. That polarisation's ε₁ first rises through zero at 1.30 eV, but with an ε₂ of 23 that is too damped to count as a plasmon. The lowest zero that is sharp, or has little loss, is the plasmon at 13.09 eV.", "Up to 8 eV, the mean ε₂ of the transitions between bands has a local peak of 15 at 4.3 eV. For light polarised along c, the ε₂ of the transitions between bands is already over 1 at 0.3 eV, the lowest energy that is looked at, so no onset is given. A clear window, in which it stays under 1 just above the plasmon, is looked for only where the plasmon lies under 5 eV.", "The absorption of a small sphere of it in water has no strong, clear peak between 0.5 and 5 eV, but rises to 56 μm² per μm³ by 5 eV. The sphere's plasmon needs ε₁ near −3.5 and a small ε₂.", "From 3.38 eV to 4.51 eV, ε₁ is negative for one polarisation and positive for another, and that is the widest of several such stretches. But to count as hyperbolic it has to be larger in size than ε₂ in both, and no such range is 0.05 eV wide. Within that stretch it comes nearest at 3.83 eV, where ε is −1.8 + 12i along a, 1.5 + 11i along b and −1.5 + 12i along c.", "The remaining notes are on the crystal's structure and ground state.", "Another structure of this formula, one built by analogy with a form of HfZrIr, in space group Pnma, lies 10 meV per atom below the crystal."]}, "run_times": {"this_property": ["r²SCAN single point with independent-particle optics (6 atoms, 560 k-points, 140-point k-mesh for the optics, 120 bands, k·p interpolation between the k-points): 59 s on 4 vCPUs (AMD EPYC)."]}}